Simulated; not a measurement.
{"formula": "Cu2InAlS4", "space_group": "I-4", "property": "point defect", "of": {"defect": "Co on Cu's site", "site": ["Cu", "2a", 0, 0, 0]}, "method": {"name": "HSE06 supercell at one k-point, with the atoms held where r²SCAN left them after a search in PBEsol, and corrected for its size", "program": "VASP 6.6.1, with our DFT code for the band gap and the permittivities, and pydefect 0.10.1 for the correction", "known_error": "Twelve levels of V to Ni in five semiconductors, none an oxide or halide, lay 0.2 eV too near the valence band on average and up to 0.75."}, "notes": ["VASP then ran HSE06 on five of the defect's structures and on the perfect cell, with the atoms held. Those are the states that were stable in r²SCAN or might become so, with any other spin that lay lowest in PBEsol but that neither of the two could hold, and the hybrid hasn't tested any other charge. The valence-band top is the perfect cell's highest level, moved by r²SCAN's step from its k-point to the true top, and the gap of 2.1 eV is HSE06's by our DFT code.", "Where Co has a partly filled d or f shell, its levels are less sure, since its structures and spins come from semilocal functionals, and a hybrid too can misplace such a shell.", "Only the nearest neighbours are listed, so longer bonds may be left out.", "The remaining notes are on the crystal's structure and ground state.", "r²SCAN puts Cu's and Ag's filled d levels too high, so such a compound's gap is typically 0.6 to 1.1 eV too narrow, and can close."], "values": {"host_band_gap_eV": 2.06, "stable_charges": [1, 0], "transition_levels": [{"charges": "+1/0", "above_valence_band_eV": 1.3, "below_conduction_band_eV": 0.77}]}, "structure": {"cell": {"a": 5.406, "c": 10.805}, "sites": [["Cu", "2a", 0, 0, 0], ["Cu", "2c", 0, 0.5, 0.25], ["In", "2b", 0, 0, 0.5], ["Al", "2d", 0, 0.5, 0.75], ["S", "8g", 0.2319, 0.2399, 0.8674]], "relaxed_in": "r²SCAN", "starting_structure": "a calculated one from the Materials Project"}, "ground_state": {"method": "r²SCAN", "program": "our DFT code", "energy_above_hull_meV_per_atom": 5, "magnetic_order": "none"}, "notes_on_the_results": {"notes": ["Charges from +4 to −2 were calculated, in a supercell of 48 atoms whose images lie 10.1 Å apart. There, at one mean-value k-point, away from Γ, VASP relaxed 34 defect structures with PBEsol, and then, with r²SCAN, the best at each charge that the defect held. A relaxation stops, often at its first step in the second functional, once it is predicted to gain under 4 meV more in the first or 8 meV in the second, and that gain is counted. One that runs out of steps may have up to 50 meV left. The size correction (after Kumagai and Oba) uses a static permittivity of 9.2 to 9.7 by axis. Of two sites it is on the one that is lowest at a charge of +2, by 0.01 eV in PBEsol. Its other charges were started only there, and on another site its levels may differ.", "As the Fermi level rises through the gap, the defect's charge goes from +1 to 0. (+1/0) lies 1.30 eV above the valence-band top and 0.77 eV below the conduction-band bottom. No negative state was found to be stable in the gap.", "Counting from the valence-band top, the study from r²SCAN's energies, in the same gap, has (+1/0) at 1.26 eV.", "At a charge of +1, with three unpaired electrons and 91% of the atoms' spin on one Co, it has 4 S at 2.30 Å, where Cu had 4 S at 2.30 Å. At a charge of 0, with two unpaired electrons and 96% of the atoms' spin on one Co, it has 4 S at 2.26 to 2.32 Å, where Cu had 4 S at 2.30 Å.", "In HSE06 some of the charge is in a band at a charge of +4 and +2, so those are left out."]}, "run_times": {"this_property": ["Our DFT code, r²SCAN single point (8 atoms, 75 k-points): 6 s on 4 vCPUs (Intel Xeon 6975P-C).", "Our DFT code, HSE06 single point (8 atoms, 5×5×5 k-mesh): 42 s on 16 vCPUs (AMD EPYC).", "Our DFT code, r²SCAN single point with band energies (8 atoms, 128 k-points, bands at 4 k-points): 8 s on 4 vCPUs (AMD EPYC).", "Our DFT code, r²SCAN DFPT Γ-point phonons, permittivity and Born charges with their ground state (8 atoms, 128 k-points, further k-points of its own for the field's response): 32 s on 16 vCPUs (AMD EPYC 9R45).", "pydefect, finite-size charge corrections, 41 runs: 2 to 3 s each on 4 vCPUs, summing to 1.7 min.", "Its runs, timed or not, include those on the perfect crystal, and the semilocal search for the defect's structures."]}}